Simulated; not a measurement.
{"formula": "ScPd2Ga", "space_group": "Fm-3m", "property": "pair of antisites", "of": {"defect": "Ga and Pd on each other's sites", "charge": 0}, "method": {"name": "r²SCAN supercell, relaxed in a fixed cell", "program": "dft", "known_error": "It wasn't checked against measurement; in our tests larger cells changed it by up to 0.52 eV, and may change it by more where the two atoms aren't neighbours or leave their sites."}, "notes": ["Two nearby atoms of unlike elements, from among Ga, Pd and Sc, were exchanged in a supercell of 64 atoms that repeats every 11.0 Å, and all atoms were relaxed in the fixed cell."], "caution": "The crystal's structure or ground state is in some doubt; see the notes after the results.", "structure": {"cell": {"a": 6.336}, "sites": [["Sc", "4a", 0, 0, 0], ["Pd", "8c", 0.25, 0.25, 0.25], ["Ga", "4b", 0.5, 0.5, 0.5]], "relaxed_in": "r²SCAN", "starting_structure": "a measured one from the Crystallography Open Database"}, "values": {"energy_to_exchange_two_nearby_atoms_eV": 1.13}, "ground_state": {"method": "r²SCAN", "program": "dft", "energy_above_hull_meV_per_atom": 0, "magnetic_order": "none"}, "notes_on_the_results": {"notes": ["The cheapest pair is Ga–Pd (2.74 Å), whose exchange takes 1.13 eV.", "The mean distance to the atoms that were nearest to each site goes from 2.74 to 2.85 Å with Pd on Ga's site (7 Pd and 1 Ga, which end at 2.60 to 2.91 Å) and from 2.74 to 2.75 Å with Ga on Pd's site (4 Sc, 1 Pd and 3 Ga, which end at 2.60 to 2.79 Å).", "The swap is set against the supercell relaxed without it, which lies 0.07 eV under the undistorted crystal. A learned potential (PET-OMat) gave DFT its first guesses, and found no other low minimum by pushing the atoms around this pair, leaving aside any in which it goes back. Also relaxed: Ga–Sc (3.17 Å), 0.05 eV higher; Pd–Sc (2.74 Å), 0.80 eV higher. Part of that comparison is only on the relaxation's coarser k-points.", "The remaining notes are on the crystal's structure and ground state.", "Learned potentials relaxed some other structures of this formula and put them higher, and DFT didn't calculate them, so one may still be lower."]}, "run_times": {"this_property": ["The learned potential PET-OMat, relaxations of a supercell with an antisite pair (64 atoms, 3 defect positions): 24 s on 16 vCPUs (AMD EPYC).", "r²SCAN relaxation in a fixed cell, 4 runs (64 atoms, 3×3×3 k-mesh): from 54 s (5 steps) to 69 s (8 steps) on 16 vCPUs (AMD EPYC), summing to 4.1 min.", "r²SCAN single point, 9 runs (64 atoms): from 64 s (3×3×3 k-mesh, spin-polarised) to 2.6 min (6×6×6 k-mesh) on 16 vCPUs (AMD EPYC), summing to 15 min.", "r²SCAN single point, 2 runs (4 atoms): 5 s (432 k-points) and 8 s (3,456 k-points) on 4 vCPUs (AMD EPYC).", "Together these used 5.1 vCPU-hours.", "Its runs, timed or not, include those on the perfect crystal."]}}